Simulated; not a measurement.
{"title": "On amorphous Al₂O₃ with 7.2 F per nm², Hacac hands one acac to one Al atom, and leaves with one of the surface's halogen atoms", "sort": "barrier of a ligand exchange", "process": "A model of a step in thermal atomic layer etching. Materials and reagents are varied systematically, so this pair needn't be a known or workable etch.", "equation": "F* + Hacac → acac* + HF", "notation": "A star marks what is bound to the surface. Each gas is the one written molecule, though some would condense or form dimers, as those of Al and Ga do strongly. acac is acetylacetonate.", "surface": "amorphous Al₂O₃ with 7.2 F per nm². The reacting atom is one of the top Al atoms, chosen for its bonds to F. It starts with 2 O and 2 F as neighbours, of which 1 F is terminal. Only paths that hand the ligand to that atom were searched.", "series": [{"series": "On fluorides and fluorinated surfaces, Hacac hands one acac to a metal atom, and leaves with one of the surface's halogen atoms", "what_changes": "the surface", "here": "amorphous Al₂O₃ with 7.2 F per nm²"}, {"series": "On surfaces of Al₂O₃ that end in a halide, Hacac hands one acac to a metal atom, and leaves with one of the surface's halogen atoms", "what_changes": "the face or the site", "here": "amorphous Al₂O₃ with 7.2 F per nm²"}, {"series": "On amorphous Al₂O₃ with 7.2 F per nm², HL hands one L to one Al atom, and leaves with one of the surface's halogen atoms", "what_changes": "the ligand L", "here": "acac"}], "method": {"slab": "The slab was cut from a glass that the learned potential PET-MAD-S 1.6 quenched from the melt, and that r²SCAN+rVV10 relaxed to zero stress. Its lower part is held, and carries three split water molecules. That potential placed the water, and annealed the slab, and r²SCAN+rVV10 then chose among several forms. The top's F atoms took the places of the hydroxyls from four split water molecules. A search with that potential then led to a lower form of its top, which DFT confirmed and relaxed. For this record DFT relaxed all but the 52 held atoms of the slab's 103 (Al₃₆H₆O₅₃F₈), in a periodic cell of 10.36 by 10.70 Å at 90° (1.11 nm²) that is 27.5 Å high.", "dft": "Plane-wave PAW DFT, with a cutoff of 570 eV (around which the plane waves fade out), the Γ point alone, Gaussian smearing of 0.02 eV and a dipole correction. Each gas is one molecule in a box, at the same cutoff. Structures were converged on r²SCAN+rVV10's own forces, to 0.03 eV/Å unless a doubt says otherwise, by our optimiser, in which a learned potential only chooses the next point. Each energy is then a single point with a search for lower electronic states, magnetic ones included. The values in HSE06-D3(BJ), rev-vdW-DF2, RPBE and ωB97M-V are such single points on r²SCAN+rVV10's structures, and not those methods' own minima or saddles. RPBE has no dispersion term, so can put a state that dispersion binds, as it does a large adsorbed molecule, far too high.", "search": "Paths were searched with the potential PET-MAD (PET-MAD-S 1.6, learned from r²SCAN without spin), with D3(BJ) added. From 26 choices of reacting atoms it relaxed 224 poses with the bonds half made, tried to climb from 35 of them to saddles, and drove the bonds from 20 other starts, and found 5 paths, repeats included. The choices were of these sorts: H goes to a terminal F of the same Al atom; H goes to a terminal F that isn't bonded to that Al atom; H goes to a bridging F of the same Al atom; H goes to a bridging F that isn't bonded to that Al atom. 3 of the lowest paths were then tried in DFT. The record gives one that runs downhill from the gas if there is one, and otherwise the lowest, preferring those without side reactions. Each saddle has a negative curvature in DFT, and was followed down on both sides. A lower path, or another reaction altogether, may exist. Any barrier between the gas and the path's start wasn't searched for in DFT. Where a path's products lie above its saddle, it was ranked mostly by their energy in the potential. The potential also searched for deeper bound states, from about 30 starts in which the ligand had already passed. By the potential, none was deep enough for its rise to the products to exceed the path's largest.", "zero_point_terms": "They are harmonic, from the vibrations of 20 atoms at and around the reacting bonds, with all the others held.", "warnings": "The optimiser's points go through the program's interface for dynamics, which can warn of a trajectory's energy whenever the search jumps to an unrelated structure. A real change of electronic state at a given structure shows against its single point, and is then listed as a doubt."}, "known_errors": ["This sort missed our check against the temperatures at which chlorosilanes begin to exchange Cl for F on fluoride powders, which tests only an order. Over 14 cases, the path's highest point over the free reagent in r²SCAN+rVV10 put 16 of 22 like pairs (73%) in the measured order, where the mark was 75% and chance gives 50%. No other reagent or sort of surface was tested. Si(CH₃)₄, which doesn't react, lay above SiCl₄ on 5 of the 5 fluorides that have both values, where the mark was 5 of 6. No single step's measured barrier was found.", "A search with twice the effort and another seed led DFT to a highest saddle or a product over 0.1 eV lower in 8 of 28 repeated cases (by up to 1.19 eV), and to another sort of outcome in 3. On bare oxides alone, it found a lower one in 4 of 7. A finer k-mesh changed 14 cases' energies by 0.003 eV on average (0.4% of their mean size), and by at most 0.01.", "Molecules and crystals passed our check of the changes between like cases, against measured or tabulated enthalpies, which include the vibrations that these energies lack. r²SCAN+rVV10's mean errors, with their shares of the enthalpies' mean size, were 0.17 eV (5%) for 19 sublimations of halides, 0.10 eV (9%) for 13 gaseous dimers and adducts, 0.31 eV (33%) for 9 gas reactions that each exchange two to four F for Cl (half of it from InF₃ alone) and 0.33 eV (35%) for 4 reactions that form gaseous acetylacetonates. In the first two groups its values mostly lie above the enthalpies. On r²SCAN+rVV10's structures the four shares were 4, 8, 50 and 52% in HSE06-D3(BJ); 11, 10, 39 and 46% in rev-vdW-DF2; 43, 42, 41 and 53% in RPBE; 4, 5, 35 and 24% in ωB97M-V.", "Energies are electronic ones, extrapolated to no smearing, with no zero-point, thermal or entropy terms and no spin–orbit coupling. They hold for this slab and coverage, and the slab's size wasn't varied for this case."], "doubts": ["This is one patch of 1.1 nm² of one glass, whose sites differ from each other and from other patches'.", "Some of these results are doubtful; see the notes after them."], "reacting_bonds": {"site_and_mechanism": "H goes to a terminal F of the same Al atom", "bonds_to_form": ["O111–Al84", "H104–F101"], "bonds_to_break": ["H104–O111"], "bonds_free_to_break_or_stay": ["F101–Al84"]}, "outcome": "One saddle was found on the path.", "values": [{"quantity": "barrier", "definition": "The energy of the saddle less that of the adsorbed complex. The path itself starts 0.77 eV above the latter, and no barrier between those two was calculated.", "eV": {"r²SCAN+rVV10": 1.28, "HSE06-D3(BJ)": 1.34, "rev-vdW-DF2": 1.29, "RPBE": 1.39, "ωB97M-V": 1.34}, "agreement": "The slab's 4 methods with dispersion span 0.06 eV, or 5% of r²SCAN+rVV10's value.", "zero_point_term_to_add_eV": {"r²SCAN+rVV10": -0.14}}, {"quantity": "saddle's energy from the gas", "definition": "The energy of the saddle less that of the reactants apart. It's negative where the saddle lies below the gas's level.", "eV": {"r²SCAN+rVV10": -0.47, "HSE06-D3(BJ)": -0.37, "rev-vdW-DF2": -0.3, "RPBE": 0.49, "ωB97M-V": -0.42}, "agreement": "The slab's 4 methods with dispersion agree on the sign, and span 0.17 eV, or 36% of r²SCAN+rVV10's value. RPBE, without dispersion, has the opposite sign to r²SCAN+rVV10.", "zero_point_term_to_add_eV": {"r²SCAN+rVV10": -0.05}}, {"quantity": "reverse barrier", "definition": "The energy of the saddle less that of the path's end.", "eV": {"r²SCAN+rVV10": 0.07, "HSE06-D3(BJ)": 0.08, "rev-vdW-DF2": 0.05, "RPBE": 0.02, "ωB97M-V": 0.14}, "agreement": "The slab's 4 methods with dispersion span 0.09 eV.", "zero_point_term_to_add_eV": {"r²SCAN+rVV10": -0.08}}, {"quantity": "adsorption energy", "definition": "The energy of the adsorbed complex less that of the reactants apart. It's negative where the gas binds, before it reacts. Only places near the reacting sites were searched.", "eV": {"r²SCAN+rVV10": -1.75, "HSE06-D3(BJ)": -1.71, "rev-vdW-DF2": -1.58, "RPBE": -0.91, "ωB97M-V": -1.76}, "agreement": "The slab's 4 methods with dispersion agree on the sign, and span 0.18 eV, or 10% of r²SCAN+rVV10's value. RPBE, without dispersion, has the same sign as r²SCAN+rVV10.", "zero_point_term_to_add_eV": {"r²SCAN+rVV10": 0.09}}, {"quantity": "reaction energy", "definition": "The energy of the products apart less that of the reactants apart. It's negative where the step releases energy. The surface after was relaxed from this path's end, and may not be in its lowest form.", "eV": {"r²SCAN+rVV10": -0.52, "HSE06-D3(BJ)": -0.62, "rev-vdW-DF2": -0.45, "RPBE": 0.04, "ωB97M-V": -0.61}, "agreement": "The slab's 4 methods with dispersion agree on the sign, and span 0.17 eV, or 33% of r²SCAN+rVV10's value. RPBE, without dispersion, has the opposite sign to r²SCAN+rVV10.", "zero_point_term_to_add_eV": {"r²SCAN+rVV10": -0.04}}, {"quantity": "reaction energy before anything leaves", "definition": "The energy of the path's end less that of the reactants apart.", "eV": {"r²SCAN+rVV10": -0.54, "HSE06-D3(BJ)": -0.45, "rev-vdW-DF2": -0.34, "RPBE": 0.47, "ωB97M-V": -0.55}, "agreement": "The slab's 4 methods with dispersion agree on the sign, and span 0.21 eV, or 39% of r²SCAN+rVV10's value. RPBE, without dispersion, has the opposite sign to r²SCAN+rVV10.", "zero_point_term_to_add_eV": {"r²SCAN+rVV10": 0.03}}, {"quantity": "desorption energy of what leaves", "definition": "The energy of the products apart less that of the path's end. It includes the surface's relaxation afterwards, and no barrier to it was searched for.", "eV": {"r²SCAN+rVV10": 0.02, "HSE06-D3(BJ)": -0.17, "rev-vdW-DF2": -0.1, "RPBE": -0.43, "ωB97M-V": -0.05}, "agreement": "The slab's 4 methods with dispersion lie on both sides of zero, and span 0.19 eV.", "zero_point_term_to_add_eV": {"r²SCAN+rVV10": -0.07}}, {"quantity": "reaction energy once the surface has settled", "definition": "The same equation's energy, with the surface after in the lowest form that a separate search found for the ligand on that atom. It was relaxed by DFT, at a cutoff of 570 eV throughout, and no path to it was calculated. This record's doubts don't cover that form. In that form the metal atom has moved by 2.8 Å, and the value includes that.", "eV": {"r²SCAN+rVV10": -0.96, "rev-vdW-DF2": -0.97, "RPBE": -0.52, "HSE06-D3(BJ)": -0.98, "ωB97M-V": -1.16}, "agreement": "The slab's 4 methods with dispersion agree on the sign, and span 0.20 eV, or 21% of r²SCAN+rVV10's value. RPBE, without dispersion, has the same sign as r²SCAN+rVV10."}], "rate_constants": {"about": "log₁₀ of rates in s⁻¹ over one saddle at one site, by harmonic transition-state theory. Each takes its method's energies, and r²SCAN+rVV10's quantum vibrations of the atoms that the zero-point terms cover, with those under 50 cm⁻¹ raised to that. The spread is that of the methods with dispersion. It isn't the whole error, since tunnelling, other paths, anharmonic motion and the other atoms' entropy are left out. None is given where a barrier is too low for the theory, or from a molecule that the method binds by under 3kT. They haven't been checked against measurements, and aren't rates of growth or etching.", "tables": [{"of": "From the gas over the saddle. It's for a free site and an ideal gas at 1 Torr, and holds while adsorbed molecules mostly desorb again. None is given where they would mostly fill the site.", "rates": [{"celsius": 350, "log10_per_second": {"r²SCAN+rVV10": 3.1, "HSE06-D3(BJ)": 2.2, "rev-vdW-DF2": 1.6, "RPBE": -4.7, "ωB97M-V": null}}]}, {"of": "From the adsorbed complex over the saddle. The molecule can desorb instead, so this doesn't rank gases by how readily they react.", "rates": [{"celsius": 150, "log10_per_second": {"r²SCAN+rVV10": -1.3, "HSE06-D3(BJ)": -2.0, "rev-vdW-DF2": -1.4, "RPBE": -2.7, "ωB97M-V": -2.1}, "spread_in_decades": 0.8}, {"celsius": 250, "log10_per_second": {"r²SCAN+rVV10": 1.3, "HSE06-D3(BJ)": 0.7, "rev-vdW-DF2": 1.2, "RPBE": 0.2, "ωB97M-V": 0.7}, "spread_in_decades": 0.6}, {"celsius": 350, "log10_per_second": {"r²SCAN+rVV10": 3.1, "HSE06-D3(BJ)": 2.6, "rev-vdW-DF2": 3.0, "RPBE": 2.2, "ωB97M-V": 2.6}, "spread_in_decades": 0.5}]}]}, "states": {"about": "All of these are r²SCAN+rVV10's, unless a key names another method. An atom's number is its place in the cell, and a bonded neighbour is any atom within about 1.3 times the sum of the covalent radii, which at a saddle can be a mere contact. Energies count from the surface before the step, with any arriving gas far away. An imaginary wavenumber is from DFT's curvature along a direction that the optimiser's model gave, so its size is a lower limit. Stiff vibrations are the harmonic ones above 1300 cm⁻¹, of the atoms around the reacting bonds alone. A slab's gap and edges are those of the whole thin slab at its k-points, surface states and underside included, so they aren't the material's own. Where a molecule has no bound empty level, its LUMO is a state of its box. The dipole is the whole cell's, and is positive where its positive end is on top.", "in_order": [{"state": "the surface before the step", "is": "a minimum", "lengths_Å": {"F101–Al84": 1.64}, "bonded_neighbours_Å": {"Al84": "F101 1.64, F100 1.75, O86 1.78, O87 1.80", "F101": "Al84 1.64"}, "bader_charges_e": {"Al84": 2.6, "F101": -0.87}, "gap_eV": {"r²SCAN+rVV10": 4.63, "HSE06-D3(BJ)": 5.66}, "band_edges_from_the_vacuum_eV": {"r²SCAN+rVV10": {"highest_filled": -8.27, "lowest_empty": -3.63}, "HSE06-D3(BJ)": {"highest_filled": -9.13, "lowest_empty": -3.47}}, "dipole_e_Å": -1.2}, {"state": "the arriving gas", "is": "a molecule of C₅H₈O₂", "lengths_Å": {"H104–O111": 1.03}, "bonded_neighbours_Å": {"H104": "O111 1.03", "O111": "H104 1.03, C109 1.31"}, "bader_charges_e": {"H104": 0.64, "O111": -1.2}, "homo_lumo_gap_eV": {"r²SCAN+rVV10": 4.08, "HSE06-D3(BJ)": 4.96}}, {"state": "the adsorbed complex", "is": "a minimum off the path, the lowest that was found with the gas whole, which may lie at another site", "energy_eV": -1.75, "lengths_Å": {"H104–O111": 0.99, "O105–Al89": 1.87, "C106–Al89": 2.93}, "bonded_neighbours_Å": {"Al89": "O90 1.83, O81 1.86, O105 1.87, O78 1.90, O56 2.17, F71 1.86", "H104": "O111 0.99", "O105": "C106 1.29, Al89 1.87", "C106": "O105 1.29, C108 1.40, C107 1.49", "O111": "H104 0.99, C109 1.30"}, "bader_charges_e": {"Al89": 2.61, "H104": 0.65, "O105": -1.34, "C106": 0.79, "O111": -1.17, "sum over the atoms from the gas": 0.04}, "gap_eV": {"r²SCAN+rVV10": 3.8, "HSE06-D3(BJ)": 4.72}, "dipole_e_Å": -0.13, "other_bonds_since_the_reactants": "Al89–O105 formed, and Al63–F100 parted"}, {"state": "the path's start", "is": "a minimum", "energy_eV": -0.98, "lengths_Å": {"O111–Al84": 3.24, "H104–F101": 1.82, "H104–O111": 0.99, "F101–Al84": 1.71}, "other_bonds_since_the_reactants": "Al75–F100 and Al84–O105 formed, and Al63–F100 parted"}, {"state": "the saddle", "is": "a saddle", "energy_eV": -0.47, "lengths_Å": {"O111–Al84": 2.1, "H104–F101": 1.13, "H104–O111": 1.22, "F101–Al84": 1.88}, "angles_deg": {"H104–O111–Al84": 69, "F101–Al84–O111": 68, "O111–H104–F101": 143, "Al84–F101–H104": 80}, "imaginary_wavenumber_per_cm": 390, "bonded_neighbours_Å": {"Al84": "O86 1.82, O87 1.85, O105 1.86, O111 2.10, F100 1.85, F101 1.88, H104 2.01", "F101": "H104 1.13, Al84 1.88", "H104": "F101 1.13, O111 1.22, Al84 2.01", "O111": "H104 1.22, C109 1.32, Al84 2.10"}, "bader_charges_e": {"Al84": 2.62, "F101": -0.8, "H104": 0.69, "O111": -1.31}, "gap_eV": {"r²SCAN+rVV10": 3.89, "HSE06-D3(BJ)": 4.75}, "dipole_e_Å": -0.11, "other_bonds_since_the_reactants": "Al75–F100 and Al84–O105 formed, and Al63–F100 parted"}, {"state": "the path's end", "is": "a minimum", "energy_eV": -0.54, "lengths_Å": {"O111–Al84": 1.92, "H104–F101": 0.96, "H104–O111": 1.63, "F101–Al84": 2.07}, "bonded_neighbours_Å": {"Al84": "O86 1.82, O105 1.85, O87 1.87, O111 1.92, F100 1.85, F101 2.07", "F101": "H104 0.96, Al84 2.07", "H104": "F101 0.96", "O111": "C109 1.30, Al84 1.92"}, "bader_charges_e": {"Al84": 2.62, "F101": -0.79, "H104": 0.75, "O111": -1.35}, "gap_eV": {"r²SCAN+rVV10": 3.89, "HSE06-D3(BJ)": 4.75}, "dipole_e_Å": -0.15, "other_bonds_since_the_reactants": "Al75–F100 and Al84–O105 formed, and Al63–F100 parted"}, {"state": "the surface after the step", "is": "a minimum", "lengths_Å": {"O111–Al84": 1.83}, "bonded_neighbours_Å": {"Al84": "O86 1.82, O105 1.83, O111 1.83, O87 1.84, F100 1.84", "O111": "C109 1.29, Al84 1.83"}, "bader_charges_e": {"Al84": 2.61, "O111": -1.35}, "gap_eV": {"r²SCAN+rVV10": 3.87, "HSE06-D3(BJ)": 4.56}, "band_edges_from_the_vacuum_eV": {"r²SCAN+rVV10": {"highest_filled": -6.41, "lowest_empty": -2.54}, "HSE06-D3(BJ)": {"highest_filled": -6.9, "lowest_empty": -2.34}}, "dipole_e_Å": -0.52, "other_bonds_since_the_reactants": "Al75–F100 and Al84–O105 formed, and Al63–F100 parted"}, {"state": "the leaving gas", "is": "a molecule of HF", "lengths_Å": {"H104–F101": 0.92}, "stiff_vibrations_per_cm": [4093], "bonded_neighbours_Å": {"F101": "H104 0.92", "H104": "F101 0.92"}, "bader_charges_e": {"F101": -0.72, "H104": 0.72}, "homo_lumo_gap_eV": {"r²SCAN+rVV10": 9.74, "HSE06-D3(BJ)": 10.74}}]}, "structures": {"about": "Positions in Å of the reacting groups and the atoms that hold them, with the vacuum along +z. The minima and saddles are r²SCAN+rVV10's. The slab is periodic in its plane, so two bonded atoms may be printed a cell apart.", "the path's start": "Al84 7.59 0.05 16.10; O86 7.47 1.85 15.65; O87 6.54 -0.65 14.79; F100 9.37 0.54 15.93; F101 8.09 -1.40 16.85; H104 8.19 -0.51 18.43; O105 6.50 0.36 17.55; C106 6.23 1.30 18.37; C107 4.94 2.02 18.18; C108 7.12 1.65 19.39; C109 8.33 1.02 19.65; C110 9.30 1.60 20.60; O111 8.76 -0.09 19.12; H112 5.06 2.69 17.32; H113 4.65 2.61 19.04; H114 4.16 1.31 17.91; H115 6.88 2.51 20.00; H116 9.77 0.82 21.20; H117 8.85 2.35 21.25; H118 10.08 2.09 20.00", "the saddle": "Al84 7.47 0.17 16.20; O86 7.44 1.95 15.81; O87 6.60 -0.63 14.77; F100 9.24 0.45 15.74; F101 7.92 -1.50 16.96; H104 8.16 -0.81 17.82; O105 5.83 0.22 17.08; C106 5.42 0.77 18.13; C107 3.95 1.00 18.24; C108 6.30 1.18 19.17; C109 7.65 0.96 19.14; C110 8.57 1.43 20.22; O111 8.26 0.36 18.14; H112 3.70 1.89 17.66; H113 3.63 1.15 19.27; H114 3.43 0.16 17.78; H115 5.88 1.69 20.03; H116 9.14 0.58 20.60; H117 8.04 1.92 21.03; H118 9.29 2.11 19.76", "the path's end": "Al84 7.43 0.21 16.25; O86 7.42 1.98 15.83; O87 6.60 -0.63 14.80; F100 9.19 0.43 15.72; F101 7.96 -1.69 16.86; H104 8.29 -1.26 17.66; O105 5.75 0.23 17.03; C106 5.37 0.86 18.07; C107 3.91 1.12 18.19; C108 6.27 1.30 19.06; C109 7.62 0.96 19.02; C110 8.55 1.30 20.13; O111 8.15 0.32 18.03; H112 3.65 1.98 17.56; H113 3.60 1.34 19.21; H114 3.36 0.27 17.79; H115 5.89 1.84 19.91; H116 9.07 0.40 20.47; H117 8.05 1.78 20.97; H118 9.32 1.97 19.71"}, "notes_on_the_results": {"doubts": ["The path's start lies 0.77 eV above the adsorbed complex. No path up to it was converged, so a higher saddle may lie there.", "At the path's start F100 has already moved 1.0 Å, and bonded to a new metal atom. That move's saddle wasn't sought, and may be the higher one.", "In the adsorbed complex, from which the barrier counts, the gas is bonded to Al89 and not to the reacting site. It binds there by 1.75 eV in r²SCAN+rVV10, so much of that value may be its release, and not the reaction's own barrier.", "This path leaves the surface 0.44 eV above its lowest form, so its reaction energy, and any rise to its products, overstate what the exchange has to cost once the metal atom can move."]}, "run_times": ["search for a molecule's low forms with the learned potential OrbMol-v2, 2 runs (2 to 15 atoms): 16 to 105 s each on 8 vCPUs (AMD EPYC).", "search for the step's paths with the learned potential PET-MAD and D3(BJ) (118 atoms): 7,487 s on 16 vCPUs (AMD EPYC).", "r²SCAN+rVV10 relaxation, with the learned potential PET-MAD choosing the steps, 11 runs (103 to 118 atoms): 45 to 475 s each on 16 vCPUs (AMD EPYC, AMD EPYC 9755, Intel Xeon).", "r²SCAN+rVV10 single point, with a search for lower electronic states, 14 runs (103 to 118 atoms): 46 to 270 s each on 16 vCPUs (AMD EPYC, AMD EPYC 9755, Intel Xeon, Intel Xeon 6975P-C).", "r²SCAN+rVV10 relaxation of a molecule in the DFT code, with the learned potential PET-MAD choosing the steps, 3 runs (2 to 15 atoms): 15 to 49 s each on 8 vCPUs (AMD EPYC, Intel Xeon).", "r²SCAN+rVV10 single point of a molecule in the DFT code, with a search for lower electronic states, 5 runs (2 to 15 atoms): 14 to 56 s each on 8 vCPUs (AMD EPYC, Intel Xeon).", "r²SCAN+rVV10 search for saddles and their ends in the DFT code, with the learned potential PET-MAD choosing the steps (118 atoms): 585 s on 16 vCPUs (Intel Xeon).", "rev-vdW-DF2 single point of a molecule in the DFT code, with a search for lower electronic states, 4 runs (2 to 15 atoms): 14 to 31 s each on 8 vCPUs (AMD EPYC).", "RPBE single point of a molecule in the DFT code, with a search for lower electronic states, 4 runs (2 to 15 atoms): 8 to 18 s each on 8 vCPUs (AMD EPYC).", "HSE06-D3(BJ) single point of a molecule in the DFT code, with a search for lower electronic states, 3 runs (2 to 15 atoms): 13 to 35 s each on 8 vCPUs (AMD EPYC).", "ωB97M-V single point of a molecule in the DFT code, with a search for lower electronic states, 3 runs (2 to 15 atoms): 36 to 111 s each on 8 vCPUs (AMD EPYC).", "rev-vdW-DF2 single point, with a search for lower electronic states, 3 runs (103 to 116 atoms): 48 to 71 s each on 16 vCPUs (AMD EPYC, AMD EPYC 9755).", "RPBE single point, with a search for lower electronic states, 3 runs (103 to 116 atoms): 21 to 55 s each on 16 vCPUs (AMD EPYC, AMD EPYC 9755, Intel Xeon).", "HSE06-D3(BJ) single point, with a search for lower electronic states, 2 runs (103 atoms): 11 to 14 s each on one H200.", "ωB97M-V single point, with a search for lower electronic states, 2 runs (103 atoms): 21 to 22 s each on one H200.", "rev-vdW-DF2 single points on 4 structures in the DFT code, with a search for lower electronic states (118 atoms): 163 s on 16 vCPUs (AMD EPYC).", "RPBE single points on 4 structures in the DFT code, with a search for lower electronic states (118 atoms): 96 s on 16 vCPUs (AMD EPYC).", "HSE06-D3(BJ) single points on 4 structures in the DFT code, with a search for lower electronic states (118 atoms): 529 s on 16 vCPUs (AMD EPYC).", "ωB97M-V single points on 4 structures in the DFT code, with a search for lower electronic states (118 atoms): 1,767 s on 16 vCPUs (AMD EPYC).", "r²SCAN+rVV10 force constants by finite differences in the DFT code, 5 runs (103 to 118 atoms): 274 to 1,907 s each on 16 vCPUs (AMD EPYC, Intel Xeon).", "r²SCAN+rVV10 force constants by finite differences in the DFT code, 2 runs (2 to 15 atoms): 41 to 389 s each on 8 vCPUs (AMD EPYC).", "search for bound states with the learned potential PET-MAD and D3(BJ) (118 atoms): 329 s on 16 vCPUs (Intel Xeon).", "search for low forms with the learned potential PET-MAD and D3(BJ), 3 runs (99 to 116 atoms): 1,651 to 3,802 s each on 16 vCPUs (AMD EPYC, Intel Xeon).", "search for low forms with the learned potential PET-MAD and D3(BJ) (103 atoms): 2,153 s on 32 vCPUs (Intel Xeon).", "HSE06-D3(BJ) single point, with a search for lower electronic states (116 atoms): 25 s on one H100.", "ωB97M-V single point, with a search for lower electronic states (116 atoms): 24 s on one H100.", "r²SCAN+rVV10 relaxation of a molecule in the DFT code, with the learned potential OrbMol-v2 choosing the steps, 2 runs (2 to 15 atoms): 12 to 28 s each on 16 vCPUs (AMD EPYC).", "HSE06-D3(BJ) single point of a molecule in the DFT code, with a search for lower electronic states (15 atoms): 13 s on one H200.", "ωB97M-V single point of a molecule in the DFT code, with a search for lower electronic states (15 atoms): 21 s on one H200."]}